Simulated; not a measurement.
{"material": "amorphous Ag₁₇Se₈₃", "nominal_atomic_percent": {"Ag": 17.0, "Se": 83.0}, "how_its_cells_were_made": "The learned potential PET-MAD-S 1.6 cooled 6 melts of about 100 atoms (starting temperature 700 to 800 K) at 5.3 to 6.2 K/ps, under 1 GPa and with its pressure corrected to DFT's, to 45% of their starting temperature, and then to 300 K in a few ps. VASP, in r²SCAN+rVV10 without spin, then relaxed each glass's atoms and volume at 0 K. The melts were cooled under a load, which was chosen to bring six trial glasses near their measured densities. So fast a quench leaves more disorder than a real glass has, and the composition may really crystallise or unmix.", "cells": 6, "density": {"method": "The volume that VASP's r²SCAN+rVV10 gave after the learned potential's quench.", "known_error": "It was about 4% under the measured density in 32 chalcogenide glasses and films.", "g_per_cm3": 5.25}, "thermal_conductivity": {"method": "Calculated by the harmonic theory of Allen and Feldman, in r²SCAN+rVV10 without spin, by our plane-wave PAW DFT code. That relaxed each cell's atoms again at its volume, to 0.003 eV/Å, and found its force constants by perturbation theory, at 420 eV and Γ. They were interpolated to 4×4×4 wavevectors. The long-ranged forces of the Born charges are left out in every cell, where the filled and empty levels at that k-point, which may be a defect's, lie within 0.5 eV, and the levels there are smeared by 0.05 eV. A mode's diffusivity sums its couplings to the others by the heat flux, and we gave that sum's delta function a Gaussian's standard deviation of 0.32 to 0.34 meV, which is four spacings of the lower half of the modes. The modes have Bose–Einstein statistics, and the structure is frozen at every temperature. Anharmonicity, the long free paths of sound waves, any electrons' heat and a film's interfaces are left out.", "known_error": "It usually reads low, and it failed its check on changes. For about 35 chalcogenide glasses and films at room temperature, it gave a median of about 0.75 of the measured value, and 0.6 to 1.15 for eight in ten. Most bulk selenides read about 0.7, as did Ge₂Sb₂Te₅, the best-measured film, while one laboratory's films and two Te-rich glasses mostly read high. It followed the changes among bulk Ge–Ga–Se glasses, but among like tellurides it did worse than assuming none. Other temperatures are unchecked, and many such glasses soften or crystallise below 600 K.", "numerical_tests": "In tests on about ten chalcogenide cells, another k-point moved the value at 300 K by up to 4%, and the recommended 500 eV by about 1% at most. Leaving out the Born charges' forces lowered it by 2 to 6%. VASP's force constants, with our own sum, gave 7% more in one cell. Twice the atoms moved GeSe₂'s by −1 ± 3%.", "at_300_k_w_per_m_k": 0.169, "its_standard_error_over_the_cells": 0.002, "by_cell_at_300_k_w_per_m_k": {"1": 0.175, "2": 0.164, "3": 0.174, "4": 0.17, "5": 0.162, "6": 0.168}, "thermal_diffusivity_at_300_k_mm2_per_s": 0.112, "by_temperature_w_per_m_k": {"100 K": 0.156, "150 K": 0.164, "200 K": 0.167, "250 K": 0.168, "300 K": 0.169, "400 K": 0.17, "500 K": 0.17, "600 K": 0.17}}, "minimum_thermal_conductivity": {"method": "Cahill and Pohl's formula, for comparison, with the speeds of sound from Voigt's averages of VASP's r²SCAN+rVV10 elastic constants. For those a learned potential proposed how the ions follow a strain.", "known_error": "It reads high. For about 35 chalcogenides, the value at 300 K was a median 1.3 times the measured one, and 1.1 to 2.1 for eight in ten. Such cells' Young's moduli average about 14% under the measured ones, so the speeds are probably a little low.", "longitudinal_and_transverse_speeds_km_per_s": [2.41, 1.24], "at_300_k_w_per_m_k": 0.3, "at_high_temperature_w_per_m_k": 0.31}, "thermodynamics": {"method": "Our harmonic sums over the same r²SCAN+rVV10 modes of our DFT code, at constant volume.", "known_error": "They weren't checked against measurements. They leave out anharmonicity, expansion, the glass transition and the configurational entropy.", "heat_capacity_j_per_g_k": {"100 K": 0.227, "150 K": 0.26, "200 K": 0.274, "250 K": 0.282, "300 K": 0.287, "400 K": 0.291, "500 K": 0.293, "600 K": 0.295}, "vibrational_entropy_at_300_k_j_per_k_and_mole_of_atoms": 45.4, "zero_point_energy_mev_per_atom": 22.2}, "vibrations": {"method": "Our sums over the same harmonic r²SCAN+rVV10 modes and Allen–Feldman diffusivities of our DFT code, with the cells pooled. A participation ratio is 1 where all atoms share a mode's energy equally.", "known_error": "They weren't checked against measurements. In four cells of various glasses, VASP's wavenumbers agreed within about 5 cm⁻¹ (root mean square). So small a cell describes the lowest band poorly, and overstates a localised mode's participation ratio.", "columns": ["per cent of the modes", "their mean diffusivity in mm²/s", "per cent of the conductivity at 300 K", "their mean participation ratio at Γ"], "by_wavenumber_per_cm": {"0 to 20": [2.8, 0.405, 10.6, 0.34], "20 to 40": [11.1, 0.249, 25.5, 0.45], "40 to 60": [13.8, 0.182, 23.1, 0.47], "60 to 80": [12.2, 0.139, 15.5, 0.44], "80 to 100": [10.0, 0.111, 10.1, 0.41], "100 to 120": [8.6, 0.079, 6.2, 0.33], "120 to 140": [8.0, 0.06, 4.3, 0.27], "140 to 160": [5.7, 0.038, 1.9, 0.16], "160 to 180": [4.2, 0.019, 0.7, 0.1], "180 to 200": [3.5, 0.014, 0.4, 0.09], "200 to 220": [4.0, 0.01, 0.4, 0.08], "220 to 240": [5.3, 0.014, 0.6, 0.09], "240 to 260": [6.0, 0.012, 0.6, 0.09], "260 to 280": [4.2, 0.005, 0.2, 0.05], "280 to 300": [0.6, 0.001, 0.0, 0.03]}}, "run_times": ["r²SCAN+rVV10 relaxation, perturbation theory and Allen–Feldman sums in our DFT code, 6 runs (97 to 104 atoms): 2,673 to 4,681 s each on 16 vCPUs (AMD EPYC)."]}